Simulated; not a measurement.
{"formula": "Ba2AgAs", "space_group": "R-3m", "property": "band gap", "method": {"name": "HSE06, without phonons or spin–orbit coupling, but for the values that name the coupling", "program": "dft", "known_error": "In our tests on 80 compounds of Cu or Ag, HSE06 missed the measured gap by 0.35 eV on average, and was usually too narrow."}, "notes": ["HSE06's band edges were sought on its k-mesh, at points where the ground state's bands lie at or near their edges, and where its own levels pointed to a narrower gap. So a place that symmetry doesn't fix is usually taken from those bands, and is only rough.", "Coordinates of k are in the reciprocal axes of the conventional cell."], "structure": {"cell": {"a": 4.793, "c": 23.516}, "sites": [["Ba", "6c", 0, 0, 0.2391], ["Ag", "3a", 0, 0, 0], ["As", "3b", 0, 0, 0.5]], "relaxed_in": "r²SCAN+rVV10", "starting_structure": "a calculated one from the Alexandria database"}, "values": {"band_gap_eV": 1.09, "gap_type": "indirect", "valence_top_at": "near k = (0.22, 0.22, 1.5)", "conduction_bottom_at": "zone-boundary point k = (0.5, 0, 0.5)", "least_direct_gap_eV": 1.18, "least_direct_gap_at": "zone-boundary point k = (0.5, 0, 0.5)", "band_gap_with_spin_orbit_eV": 1.08}, "ground_state": {"method": "r²SCAN+rVV10", "program": "dft", "energy_above_hull_meV_per_atom": 148, "band_gap_eV": 0.81, "magnetic_order": "none"}, "notes_on_the_results": {"notes": ["The gap with spin–orbit coupling is HSE06's, less the 0.01 eV that the coupling takes from the gap in r²SCAN on this structure.", "The remaining notes are on the crystal's structure and ground state.", "Another structure of this formula, one built by analogy with a form of Ba₂AuAs, in space group Fm-3m, lies 70 meV per atom below the crystal."]}, "run_times": {"this_property": ["HSE06 single point with band energies (4 atoms, 108 k-points, bands at 3 k-points): 17 s on 16 vCPUs (AMD EPYC).", "r²SCAN single point, 2 runs (4 atoms): 5 s (64 k-points) and 6 s (256 k-points) on 4 vCPUs (AMD EPYC).", "r²SCAN single point with band energies, 3 runs (4 atoms, 196 k-points): from 7 s (bands at 13 k-points) to 10 s (bands at 98 k-points) on 4 vCPUs (AMD EPYC), summing to 25 s.", "r²SCAN+SOC single point with band energies (4 atoms, 108 k-points, with a search for the band edges over many further k-points): 6 s on 16 vCPUs (AMD EPYC).", "Together these used 8.5 vCPU-minutes.", "Of these, the runs added for a study of the band edges with spin–orbit coupling (methods run: r²SCAN, r²SCAN+SOC) used 4.0 vCPU-minutes.", "A calculation may also rest on runs that weren't added for it."]}}